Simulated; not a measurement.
{"formula": "Sr4BiNTe", "space_group": "I4mm", "property": "phonon spectrum", "method": {"name": "harmonic phonons by finite displacements in r²SCAN+rVV10", "program": "The DFT code for the forces and phonopy 4.13 for the interpolation, with our own scripts for the force constants and sums", "known_error": "In our tests of r²SCAN on insulators without moments, the highest optical frequency at Γ, without any longitudinal shift, was typically 1.3% from the measured one (91 crystals) and the entropy at 298 K 1.2% (62), with nine in ten within about 6 and 4%, but one soft polar mode was 30% too low."}, "notes": ["The force constants are from frozen waves at 4 distinct wavevectors, on a superlattice that is at least 10 Å across.", "The LO–TO splitting is from Born charges and ε∞ found by perturbation theory with r²SCAN.", "The optical frequencies at Γ are without the shift of the longitudinal modes.", "The sums over the modes are given whether or not the crystal survives to each temperature, and leave out anharmonicity and thermal expansion.", "An instability between the calculated wavevectors could be missed, as could a weak one to a uniform strain.", "The Debye temperature is that of a Debye spectrum with the same mean frequency, and can lie far from the usual one, which rests on the sound waves.", "The dispersion's lines are in the reciprocal axes of the conventional cell, and run from Γ up to the wave that doubles the primitive cell. A point with * is interpolated, which is least sure for the lowest branches, and can make a real mode imaginary. At ζ = 0 the longitudinal modes have their shift for that direction.", "Wavevectors q are in the reciprocal axes of the conventional cell.", "The vibrations are calculated without spin–orbit coupling, which can shift them with such heavy atoms.", "The remaining notes are on the crystal's structure and ground state.", "Without spin–orbit coupling, the gap in r²SCAN+rVV10 of a compound of Pb, Bi or Po can be far wider than the real one, as it is in PbTe and Bi₂Te₃.", "With spin–orbit coupling a gap in r²SCAN+rVV10 is usually too narrow, so it needn't be nearer the real one than the gap without."], "structure": {"cell": {"a": 5.073, "c": 17.073}, "sites": [["Sr", "2a", 0, 0, 0], ["Sr", "2a", 0, 0, 0.3198], ["Sr", "4b", 0, 0.5, 0.1603], ["Bi", "2a", 0, 0, 0.8003], ["N", "2a", 0, 0, 0.1457], ["Te", "2a", 0, 0, 0.5173]], "relaxed_in": "r²SCAN+rVV10", "starting_structure": "a calculated one, made by putting other elements into a structure from the Materials Project or the Crystallography Open Database and relaxing it with the learned potential PET-OMat"}, "values": {"has_imaginary_modes": false, "highest_frequency_cm-1": 437, "optical_frequencies_at_gamma_cm-1": [60, 60, 78, 78, 88, 89, 89, 92, 92, 98, 102, 109, 160, 161, 161, 313, 313, 317], "highest_longitudinal_frequency_at_gamma_cm-1": 375, "frequencies_at_zone_boundary_cm-1": {"q = (0, 0, 1)": [26, 26, 56, 56, 66, 70, 81, 81, 87, 87, 91, 91, 98, 98, 127, 161, 161, 164, 314, 314, 363], "q = (1/2, 0, 1/2)": [54, 58, 58, 66, 69, 70, 76, 81, 82, 91, 101, 104, 112, 126, 143, 146, 146, 188, 291, 326, 437], "q = (1/2, 1/2, 0)": [55, 61, 61, 65, 66, 67, 75, 78, 78, 84, 91, 101, 124, 126, 126, 128, 157, 218, 297, 425, 426]}, "dispersion_cm-1": {"(ζ, 0, 0)": {"ζ = 0": [0, 0, 0, 60, 60, 78, 85, 88, 89, 90, 92, 98, 102, 109, 109, 160, 161, 164, 313, 317, 375], "ζ = 1/4*": [33, 37, 55, 63, 65, 75, 76, 82, 88, 88, 100, 102, 106, 118, 124, 154, 156, 176, 303, 320, 408], "ζ = 1/2*": [54, 58, 58, 65, 69, 70, 77, 80, 82, 91, 99, 107, 112, 127, 138, 146, 149, 188, 292, 326, 437], "ζ = 3/4*": [43, 45, 50, 61, 69, 75, 77, 81, 84, 88, 92, 100, 102, 124, 127, 154, 155, 175, 320, 320, 391], "ζ = 1": [26, 26, 56, 56, 66, 70, 81, 81, 87, 87, 91, 91, 98, 98, 127, 161, 161, 164, 314, 314, 363]}, "(ζ, ζ, 0)": {"ζ = 0": [0, 0, 0, 60, 60, 78, 85, 88, 89, 90, 92, 98, 102, 109, 109, 160, 161, 164, 313, 317, 375], "ζ = 1/8*": [23, 27, 43, 62, 63, 78, 82, 83, 87, 90, 91, 100, 109, 110, 120, 157, 157, 173, 309, 330, 384], "ζ = 1/4*": [42, 48, 64, 68, 70, 72, 77, 78, 81, 89, 93, 100, 112, 120, 137, 145, 152, 191, 298, 369, 404], "ζ = 3/8*": [53, 59, 65, 66, 69, 70, 74, 75, 78, 86, 92, 101, 117, 125, 132, 140, 152, 211, 296, 409, 420], "ζ = 1/2": [55, 61, 61, 65, 66, 67, 75, 78, 78, 84, 91, 101, 124, 126, 126, 128, 157, 218, 297, 425, 426]}, "(0, 0, ζ)": {"ζ = 0": [0, 0, 0, 60, 60, 78, 78, 89, 89, 91, 92, 92, 98, 105, 129, 161, 161, 163, 313, 313, 366], "ζ = 1/4*": [9, 9, 19, 60, 60, 79, 79, 89, 89, 91, 92, 92, 98, 103, 129, 161, 161, 163, 314, 314, 366], "ζ = 1/2*": [18, 18, 36, 58, 58, 79, 79, 89, 89, 89, 91, 91, 98, 99, 128, 161, 161, 163, 314, 314, 365], "ζ = 3/4*": [24, 24, 53, 57, 57, 80, 80, 81, 88, 88, 91, 91, 98, 98, 128, 161, 161, 164, 314, 314, 364], "ζ = 1": [26, 26, 56, 56, 66, 70, 81, 81, 87, 87, 91, 91, 98, 98, 127, 161, 161, 164, 314, 314, 363]}}, "density_of_states": {"bin_width_cm-1": 25, "percent_of_modes": [0, 4, 25, 23, 12, 12, 5, 3, 1, 0, 0, 3, 2, 2, 2, 1, 3, 2]}, "mean_frequency_cm-1": 133, "mean_frequency_by_element_cm-1": {"Sr": 110, "Bi": 69, "N": 345, "Te": 80}, "debye_temperature_of_the_mean_frequency_K": 256, "widest_gap_cm-1": 73, "branch_groups": [{"branches": 18, "range_cm-1": [0, 218], "kinetic_energy_percent": {"Sr": 66, "Bi": 17, "Te": 17}}, {"branches": 3, "range_cm-1": [291, 437], "kinetic_energy_percent": {"N": 95}}], "zero_point_energy_meV_per_atom": 24.8, "vibrational_free_energy_meV_per_atom": {"50 K": 24, "100 K": 17, "200 K": -10, "298 K": -48, "600 K": -208, "1000 K": -480}, "vibrational_entropy_J_per_K_mol_atoms": {"50 K": 7.3, "100 K": 18.1, "200 K": 32.5, "298 K": 41.8, "600 K": 58.7, "1000 K": 71.4}, "isochoric_heat_capacity_J_per_K_mol_atoms": {"50 K": 12.1, "100 K": 18.6, "200 K": 22.6, "298 K": 23.7, "600 K": 24.6, "1000 K": 24.8}, "isochoric_specific_heat_at_298_K_J_per_g_K": 0.237, "mean_on_site_force_constant_N_per_m": {"Sr": 74, "Bi": 65, "N": 103, "Te": 52}, "rms_displacement_along_one_axis_at_298_K_Å": {"Sr": 0.111, "Bi": 0.101, "N": 0.101, "Te": 0.108}, "rms_displacement_along_one_axis_at_0_K_Å": {"Sr": 0.046, "Bi": 0.036, "N": 0.063, "Te": 0.042}, "rms_displacement_by_axis_at_298_K_Å": {"Sr": {"c": 0.112, "perpendicular to c": 0.11}, "Bi": {"c": 0.094, "perpendicular to c": 0.104}, "N": {"c": 0.124, "perpendicular to c": 0.087}, "Te": {"c": 0.098, "perpendicular to c": 0.112}}}, "ground_state": {"method": "r²SCAN+rVV10", "program": "dft", "energy_above_hull_meV_per_atom": 31, "magnetic_order": "none"}, "notes_on_the_results": {"notes": ["The zone's boundary is listed only where a wave doubles the cell. The softest mode there has 47% of its kinetic energy on Sr, 37% on Bi and 15% on Te, and moves the atoms mostly perpendicular to c."]}, "run_times": {"this_property": ["r²SCAN+rVV10 single point (7 atoms, 256 k-points): 22 s on 4 vCPUs (AMD EPYC).", "r²SCAN+rVV10 single point, 39 runs: from 13 s (7 atoms, 256 k-points) to 37 s (14 atoms, 128 k-points) on 16 vCPUs (AMD EPYC), summing to 15 min.", "r²SCAN DFPT permittivity and Born charges with their ground state (7 atoms, 100 k-points, further k-points of its own for the field's response): 25 s on 16 vCPUs (AMD EPYC).", "phonopy, phonon spectrum and thermal properties from given force constants (7 atoms): 3 s on 4 vCPUs (AMD EPYC).", "phonopy, phonon density of states from given force constants (7 atoms): 2 s on 4 vCPUs (AMD EPYC).", "phonopy, phonon dispersion from given force constants (7 atoms): 2 s on 4 vCPUs (AMD EPYC).", "Together these used 4.2 vCPU-hours."]}}